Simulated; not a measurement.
{"formula": "Sn2VF8", "space_group": "C2/m", "property": "magnetic ordering temperature, exchange couplings and magnons", "method": {"name": "r²SCAN+U+rVV10 (U = 1 eV on V) fit to collinear orders' energies, with a classical Monte Carlo", "program": "The DFT code and UppASD 6.0.2", "known_error": "On oxides and fluorides with a U it was mostly too low, and came within a quarter of the measured ordering temperature for 7 of 9 in our first test but only 1 of 11 in a second, where it gave 0.1 to 2 times the measured one, and it was far too high for a ferromagnetic iodide."}, "notes": ["These values belong to the calculated collinear order, which may well not be the real one, and another order would have others.", "The couplings are from the energies of collinear orders, with the relaxed crystal held. 10 runs were made, in cells of up to 22 atoms. The k-meshes have 30 to 36 points.", "They are fitted to E = −Σ J e·e over pairs of unit vectors, so a positive J favours parallel spins. There are 5 couplings, out to 8.4 Å, which take in those of longer bonds. They have as many terms as there are energies, so nothing tests the fit.", "The model leaves out anisotropy, which can hold a collinear order against a small gain.", "The Curie–Weiss temperature is much rougher than an ordering temperature, and can have the wrong sign where couplings compete.", "A coupling's neighbours are the number of such pairs that an atom of its first site has, on average.", "With the same couplings, quantum spins S would have mean-field and Curie–Weiss temperatures (S + 1)/S times as large as these classical ones.", "With a U the couplings and magnons may still be too strong. Classical spins order too low, which can hide that in the temperature.", "The values leave out spin–orbit coupling.", "The remaining notes are on the crystal's structure and ground state.", "In our tests on five chlorides and bromides, the gap in r²SCAN with a U was up to 1.5 eV too narrow. We have tested no fluoride, whose gap may be several eV too narrow.", "r²SCAN+U+rVV10 can choose the wrong magnetic order, or give one to a crystal that really has none.", "A U can give moments to a compound with one d electron that really has none, as it does the metal SrVO₃, and VO₂, whose ions really pair."], "caution": "Some of these results are doubtful; see the notes after them.", "values": {"curie_temperature_K": null, "mean_field_temperature_K": null, "curie_weiss_temperature_K": 0.77, "model_keeps_the_order": false, "magnon_bandwidth_meV": null, "mean_spins_with_what_they_induce_μB": {"V": 1.0}, "chief_couplings": [{"pair": "V–V", "distance_Å": 4.52, "neighbours": 2, "J_meV": 0.07}, {"pair": "V–V", "distance_Å": 6.53, "neighbours": 4, "J_meV": 0.0}, {"pair": "V–V", "distance_Å": 6.79, "neighbours": 4, "J_meV": 0.0}, {"pair": "V–V", "distance_Å": 7.1, "neighbours": 2, "J_meV": 0.04}, {"pair": "V–V", "distance_Å": 8.42, "neighbours": 4, "J_meV": 0.0}]}, "structure": {"cell": {"a": 10.962, "b": 7.099, "c": 4.525, "beta": 110.1}, "sites": [["Sn", "4i", 0.3556, 0, 0.6488], ["V", "2a", 0, 0, 0], ["F", "4i", 0.1384, 0, 0.8814], ["F", "4i", 0.432, 0, 0.1844], ["F", "8j", 0.0824, 0.1904, 0.2946]], "relaxed_in": "r²SCAN+U+rVV10 (U = 1 eV on V)", "starting_structure": "a calculated one from the Alexandria database"}, "ground_state": {"method": "r²SCAN+U+rVV10", "program": "dft", "energy_above_hull_meV_per_atom": 101, "magnetic_order": "ferromagnetic", "kind_of_order_is_decided_in_this_method": false}, "notes_on_the_results": {"notes": ["All of one atom's couplings add up to: V +0.20 meV.", "Cooled in UppASD, the model ends in another collinear order, 0.01 meV per spin below this order. That gain is 11.7% of the cooled state's energy. In that state the V–V pairs at 6.53 Å that are parallel in this order have a mean cosine of −1.00, and the V–V pairs at 6.79 Å that are parallel in this order have a mean cosine of −1.00.", "In a classical Monte Carlo (UppASD) the cooled state orders at 0.52 K, against 0.87 K in mean field. Since that state isn't the collinear order that was calculated, neither of its temperatures is given as a value.", "The remaining notes are on the crystal's structure and ground state.", "The crystal's relaxation moved far from the starting structure.", "The magnetic order is undecided, since the lowest states are too close to rank with confidence.", "The gap depends on the order: in r²SCAN+U+rVV10 and on the same k-points, another state, with opposed spins and no net moment, has a gap that is 0.09 eV wider."]}, "run_times": {"this_property": ["r²SCAN+U+rVV10 single point, 10 runs (22 atoms, spin-polarised): from 8 s to 12 s (both of those: 36 k-points) on 16 vCPUs (AMD EPYC), summing to 96 s.", "UppASD, classical Heisenberg Monte Carlo temperature scan with the model's ground state (1 spin and 8 couplings per cell, supercells of some thousands of spins): 27 s on 16 vCPUs (AMD EPYC).", "Together these used 33 vCPU-minutes."]}}